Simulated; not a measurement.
{"formula": "YMoB4", "space_group": "Pbam", "property": "Seebeck coefficient against doping and temperature", "of": {"carriers": "holes"}, "method": {"name": "Boltzmann equation at a constant relaxation time, on r²SCAN's bands with spin–orbit coupling", "program": "The DFT code and BoltzTraP2 26.3.1", "known_error": "In our tests on 18 doped crystals with gaps under 1 eV in r²SCAN, it missed 76 measured coefficients by 24 μV/K in the median, and nine in ten by under 100. Our checks add no k-points between the lines that a note describes, so a value can occasionally be off by several times what they show, above all where many bands cross near an edge, as in a supercell."}, "notes": ["Each mass is that of one parabolic band with as many holes and the same conductivity or Seebeck coefficient. Those are of the holes alone, and count the undoped crystal's own among them.", "The values without an axis are for grains of all orientations side by side.", "While one sign of carrier conducts, the coefficient depends on how the relaxation time changes with energy, and not on its length. The second set of values has scattering in proportion to the density of states, which in doped crystals missed measurements by more, nearly always falling short, and sometimes had the wrong sign.", "The highest power factor is sought among the dopings of 10¹⁷ to 10²¹ per cm³ that give the coefficient the carriers' own sign, and leave the Fermi level within 0.5 eV of the gap.", "Doping only moves the Fermi level in the static crystal's bands, which is crude at 10²¹ per cm³. Phonon drag and polarons are left out, and whether the crystal can be so doped or so heated isn't calculated.", "The remaining notes are on the crystal's structure and ground state.", "In an intermetallic compound, boride, carbide or silicide of a transition metal, the gap in r²SCAN can be too wide as well as too narrow."], "caution": "Some of these results are doubtful; see the notes after them.", "structure": {"cell": {"a": 6.024, "b": 11.638, "c": 3.623}, "sites": [["Y", "4g", 0.1272, 0.1496, 0], ["Mo", "4g", 0.1285, 0.417, 0], ["B", "4h", 0.0241, 0.6933, 0.5], ["B", "4h", 0.1138, 0.5473, 0.5], ["B", "4h", 0.1339, 0.9682, 0.5], ["B", "4h", 0.2141, 0.8142, 0.5]], "relaxed_in": "r²SCAN", "starting_structure": "a measured one from the Crystallography Open Database"}, "values": {"net_doping_per_cm3": [1e+18, 1e+19, 1e+20, 1e+21], "seebeck_coefficient_microvolt_per_K": {"300 K": [545, 362, 173, 31], "600 K": [32, 193, 234, 77], "900 K": [-12, 13, 169, 120]}, "seebeck_coefficient_with_scattering_by_density_of_states_microvolt_per_K": {"300 K": [474, 292, 136, 10], "600 K": [156, 248, 201, 27], "900 K": [108, 122, 182, 59]}, "seebeck_coefficient_by_axis_microvolt_per_K": {"a": {"300 K": [502, 328, 148, 37], "600 K": [-134, 52, 216, 80], "900 K": [-146, -123, 79, 118]}, "b": {"300 K": [494, 337, 155, 58], "600 K": [-285, -105, 227, 140], "900 K": [-232, -213, 20, 196]}, "c": {"300 K": [566, 376, 181, 27], "600 K": [188, 290, 239, 70], "900 K": [115, 134, 217, 111]}}, "conductivity_over_relaxation_time_1e18_per_ohm_m_s": {"300 K": [0.06, 0.58, 5.5, 36], "600 K": [0.75, 0.9, 4.6, 32], "900 K": [3.6, 3.6, 5.0, 26]}, "conductivity_over_relaxation_time_by_axis_1e18_per_ohm_m_s": {"a": {"300 K": [0.043, 0.41, 3.3, 19], "600 K": [0.62, 0.63, 2.6, 17], "900 K": [2.9, 2.8, 3.1, 14]}, "b": {"300 K": [0.013, 0.13, 1.1, 6.6], "600 K": [0.32, 0.28, 0.89, 7.1], "900 K": [1.8, 1.7, 1.5, 7.1]}, "c": {"300 K": [0.12, 1.2, 12, 84], "600 K": [1.3, 1.8, 10, 73], "900 K": [6.1, 6.3, 10, 58]}}, "undoped_seebeck_coefficient_microvolt_per_K": {"300 K": 51, "600 K": 9, "900 K": -15}, "undoped_seebeck_coefficient_with_scattering_by_density_of_states_microvolt_per_K": {"300 K": 146, "600 K": 140, "900 K": 106}, "undoped_seebeck_coefficient_by_axis_microvolt_per_K": {"a": {"300 K": -164, "600 K": -156, "900 K": -148}, "b": {"300 K": -370, "600 K": -301, "900 K": -234}, "c": {"300 K": 284, "600 K": 170, "900 K": 113}}, "undoped_conductivity_over_relaxation_time_1e18_per_ohm_m_s": {"300 K": 0.011, "600 K": 0.75, "900 K": 3.6}, "undoped_conductivity_over_relaxation_time_by_axis_1e18_per_ohm_m_s": {"a": {"300 K": 0.01, "600 K": 0.62, "900 K": 2.9}, "b": {"300 K": 0.0046, "600 K": 0.33, "900 K": 1.8}, "c": {"300 K": 0.018, "600 K": 1.3, "900 K": 6.1}}, "undoped_carriers_of_each_sign_per_cm3": {"300 K": 1e+17, "600 K": 8.6e+18, "900 K": 5.2e+19}, "fermi_level_below_the_valence_band_top_eV": {"300 K": [-0.1, -0.03, 0.04, 0.21], "600 K": [-0.14, -0.12, -0.01, 0.19], "900 K": [-0.14, -0.13, -0.07, 0.14]}, "conductivity_mass_in_electron_masses": {"300 K": [0.48, 0.48, 0.51, 0.78], "600 K": [0.59, 0.59, 0.61, 0.88], "900 K": [0.78, 0.78, 0.8, 1.1]}, "seebeck_mass_in_electron_masses": {"300 K": [1.7, 1.7, 1.6, 1.0], "600 K": [1.5, 1.5, 1.4, 1.3], "900 K": [1.5, 1.5, 1.5, 1.5]}, "highest_power_factor_over_relaxation_time_1e10_W_per_m_K2_s": {"300 K": 16, "600 K": 29, "900 K": 40}, "doping_at_that_power_factor_per_cm3": {"300 K": 1e+20, "600 K": 2e+20, "900 K": 6e+20}, "seebeck_coefficient_at_that_power_factor_microvolt_per_K": {"300 K": 167, "600 K": 170, "900 K": 148}, "gap_of_these_bands_eV": 0.32}, "ground_state": {"method": "r²SCAN", "program": "dft", "energy_above_hull_meV_per_atom": 0, "magnetic_order": "none"}, "notes_on_the_results": {"notes": ["The undoped crystal's own electrons and holes change the coefficient by 10 μV/K or more up to 10¹⁸ per cm³ at 300 K, up to 10¹⁹ at 600 K and up to 10²⁰ at 900 K, and the second set's often at heavier doping and lower temperature too. Those values, of which some even have their sign reversed, hang on the gap, and on giving electrons and holes the same relaxation time. r²SCAN usually makes a gap too narrow. HSE06 gives these bands a gap of 0.54 eV.", "The bands have a gap of 0.32 eV, against a gap of 0.32 eV without spin–orbit coupling.", "Within 0.3 eV of their top, the valence bands have maxima at a point near k = (0.27, 0, 0) (2 valleys) and at the zone-boundary point k = (0.5, 0.5, 0) (one valley, shared by 2 bands, 0.02 eV lower). Here k is in the reciprocal axes of the conventional cell. Valleys with a barrier of under 15 meV between them count as one. Where two bands cross, the interpolation can make the crossing look like a valley.", "The sums count the calculated bands' states within 1.2 eV of the band edges, with BoltzTraP2's limit on the Fermi function's argument (fd._FD_XMAX) set to 60. For the second set, our script finds the mean squared velocity at each energy in bins of 0.005 meV, on up to eight randomly shifted k-meshes.", "BoltzTraP2 interpolated the bands from 773 k-points that symmetry leaves distinct, and misses further points near the edges by about 2 meV. The crystal's lattice planes lie up to 11.6 Å apart, so each k-point near a band edge was put on a line of 12 across the zone, at right angles to those planes. As a check, the sums were repeated with lines of half as many, and with a Fourier series that is smoother from one line to the next, each time with other random shifts. That changes the given tables of Seebeck coefficients and conductivities by 2% or less, with a coefficient's size taken as at least 86 μV/K and at most 500.", "The undoped values hang on the gap, and the coefficient above all on the assumption that electrons and holes have the same relaxation time. At 900 K the two sets disagree even in its sign, so the bands alone don't settle it."]}, "run_times": {"this_property": ["r²SCAN+SOC single point with band energies, 7 runs (24 atoms, 72 k-points): from 24 s (bands at 14 k-points) to 4.8 min (bands at 164 k-points) on 16 vCPUs, summing to 14 min.", "BoltzTraP2, band interpolation and Boltzmann transport, 3 runs (24 atoms, 13 bands): from 29 s to 67 s (both of those: 773 irreducible k-points) on 4 vCPUs (Intel Xeon), summing to 2.5 min.", "BoltzTraP2, band interpolation and search for valleys (24 atoms, 13 bands, 451 irreducible k-points): 14 s on 4 vCPUs (AMD EPYC).", "Together these used 3.9 vCPU-hours."]}}